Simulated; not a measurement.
{"formula": "BaNiPdO4", "space_group": "Imma", "property": "relaxed structure and formation energy", "method": {"name": "r²SCAN+U (U = 2.4 eV on Ni)", "program": "dft", "known_error": "On oxides and halides with a U in our tests, it missed measured formation enthalpies by 0.03 eV per atom and volumes by 1% on average. Its competing phases and elements may have used any of our builds. Put on one zero, their energies agreed within 0.13 meV per atom in nine of ten, but about one magnetic run in fifty ended in another state."}, "notes": ["A learned potential took the relaxation's first steps, and DFT finished it. No distortion of lower symmetry was looked for, except any that an order of spins or orbitals brings, so the crystal may be unstable against one.", "The hull is built from a list of measured and predicted phases of these elements, in the same method. Most of those were relaxed by a learned potential and then loosely by DFT, which in a few left the potential's cell as it was.", "The energies of the metals with a U, and of O₂, F₂ and Cl₂, each have a shift that is fitted to measured formation enthalpies.", "A label such as O1 counts that element's sites, in the structure's order.", "The formation energy is relative to bcc Ba, Ni's fitted energy, fcc Pd (ferromagnetic in r²SCAN, unlike the real metal; the moments lower that metal by about 10 meV per Pd atom) and O₂'s fitted energy.", "Our list of phases has no other structure of this formula, so none was compared.", "In our tests on oxides of divalent Mn or Ni, the gap in r²SCAN with a U was mostly too narrow, by up to 1.8 eV.", "r²SCAN+U can choose the wrong magnetic order, or give one to a crystal that really has none."], "caution": "Some of these results are doubtful; see the notes after them.", "values": {"formation_energy_eV_per_atom": -1.398, "energy_above_hull_meV_per_atom": 206, "band_gap_eV": 0.92, "gap_is_direct": false, "least_direct_gap_eV": 1.21, "density_g_per_cm3": 6.29, "volume_Å3_per_atom": 13.83, "magnetic_order": "ferromagnetic", "kind_of_order_is_decided_in_this_method": false, "net_moment_μB_per_formula_unit": 2.0, "dimensions_of_bonding": 3, "is_polar": false, "nearest_neighbours_Å": {"Pd–O": 2.03, "Ni–O": 2.12, "Ba–O": 2.38}, "neighbours": {"Ba": "4 O (2 at 2.38 and 2 at 2.45 Å) [BaO₄ tetrahedron, angles 96 to 116°]", "Ni": "6 O (4 at 2.12 and 2 at 2.23 Å)", "Pd": "6 O (4 at 2.03 and 2 at 2.04 Å) [PdO₆ octahedron, angles 78 to 102°]", "O1": "1 Pd at 2.04 Å, 2 Ni at 2.12 Å and 1 Ba at 2.38 Å", "O2": "2 Pd at 2.03 Å, 1 Ni at 2.23 Å and 1 Ba at 2.45 Å"}, "shortest_distances_of_other_pairs_Å": {"Pd–Pd": 3.12, "Ni–Ni": 3.13, "Ni–Pd": 3.32, "Ba–Ni": 3.67, "Ba–Pd": 3.74, "Ba–Ba": 3.88}, "lowest_mixture_of_other_formulas": [{"formula": "BaPdO3", "space_group": "P6_3cm", "share_of_atoms": 0.714, "formation_energy_eV_per_atom": -1.752, "structure_is_by_analogy": true}, {"formula": "NiO", "space_group": "Fm-3m", "share_of_atoms": 0.286, "formation_energy_eV_per_atom": -1.234, "structure_is_from": "the Materials Project"}], "energy_above_that_mixture_meV_per_atom": 206}, "structure": {"cell": {"a": 6.267, "b": 6.24, "c": 9.9}, "sites": [["Ba", "4e", 0, 0.25, 0.6343], ["Ni", "4c", 0.25, 0.25, 0.25], ["Pd", "4a", 0, 0, 0], ["O", "8h", 0, 0.0336, 0.2052], ["O", "8i", 0.2035, 0.25, 0.0264]], "relaxed_in": "r²SCAN+U (U = 2.4 eV on Ni)", "before_relaxation": {"source": "a calculated one from the Alexandria database", "space_group": "Imma", "cell": {"a": 6.392, "b": 6.402, "c": 9.909}, "sites": [["Ba", "4e", 0, 0.25, 0.6347], ["Ni", "4c", 0.25, 0.25, 0.25], ["Pd", "4a", 0, 0, 0], ["O", "8h", 0, 0.0376, 0.2081], ["O", "8i", 0.2012, 0.25, 0.0246]]}}, "notes_on_the_results": {"notes": ["Through its 4 O, Ba shares corners with 6 Ni and 6 Pd. Through its 6 O, Ni shares edges with 2 Ni and 4 Pd, and corners with 6 Ba. Through its 6 O, Pd shares edges with 4 Ni and 2 Pd, and corners with 6 Ba.", "The magnetic order is undecided, since the lowest states are too close to rank with confidence.", "The gap depends on the order: in r²SCAN+U and on the same k-points, another state, with opposed spins and no net moment, has a gap that is 0.21 eV wider.", "Occupations of the d shells' natural orbitals, out of 1 for each spin, with U = 2.4 eV on Ni: Ni, majority 1.00 × 2, 0.99 × 3 and minority 1.00, 0.99, 0.98, 0.18, 0.12.", "The band gap is indirect, from Γ to the zone-boundary point k = (0, 0, 1). Both edges of the gap belong to the majority spin. The least direct gap within one spin lies at a point near k = (0, 0.27, 0). Here k is in the reciprocal axes of the conventional cell."]}, "run_times": {"relaxation_and_ground_state": ["The learned potential PET-OMat, first guess at the structure, which DFT may not use (14 atoms): 10 s on 4 vCPUs (AMD EPYC).", "r²SCAN+U single point, 4 runs (14 atoms): from 11 s (5×5×5 k-mesh, light settings) to 19 s (48 k-points, spin-polarised) on 4 vCPUs (AMD EPYC), summing to 66 s.", "r²SCAN+U single point, 10 runs (spin-polarised): from 9 s (14 atoms, 5×5×5 k-mesh, light settings) to 27 s (28 atoms, 64 k-points, light settings) on 16 vCPUs (AMD EPYC), summing to 3.1 min.", "r²SCAN+U relaxation (14 atoms, 5×5×5 k-mesh, spin-polarised, 6 steps): 26 s on 16 vCPUs (AMD EPYC).", "r²SCAN+U single point with band energies, 3 runs (14 atoms, 200 k-points, spin-polarised): from 14 s (bands at 15 k-points) to 24 s (bands at 103 k-points) on 16 vCPUs (AMD EPYC), summing to 54 s.", "Together these used 77 vCPU-minutes."]}}